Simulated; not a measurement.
{"property": "how strain changes a hop's barrier", "host": "diamond", "formula": "C", "defect": "an interstitial Br", "symbol": "Br_i", "method": "Plane-wave PAW DFT, in a supercell of 256 sites with one k-point away from Γ, Gaussian smearing of 0.01 eV and no symmetry, at 0 K and without vibrations, dispersion or spin–orbit coupling. The starts are the lowest form and the highest saddle of the lowest path for long-range travel that a search with elastic bands had found in r²SCAN, without strain and with an older build. r²SCAN relaxed the atoms to 0.005 eV/Å without strain, and to 0.01 at each strain of the series. The saddle, to twice those forces, came from a minimum-mode search that tested its curvature and order once but not its ends, and was mostly followed by relaxations across that mode and our own Newton steps along it. HSE06 and PBEsol each moved the atoms again, without strain. Each method has its own lattice and elastic constants, and its cutoff's middle is 450 eV in r²SCAN, 390 eV in HSE06 and 390 eV in PBEsol. Each relaxed cell was searched for lower electronic states. A strained one starts from the unstrained structure and magnetic order, so another form may come lower under strain. Dipoles come from the stress less the perfect supercell's, averaged over the defect's own symmetry. Charged formation energies have Kumagai and Oba's correction, with r²SCAN's static permittivity and its slope in the strain. Their dipoles take the band edge's own slope, in place of the program's estimated offset. A barrier is a plain difference of energies.", "known_error": "This kind missed its check against measurements. The main methods missed five measured migration volumes, all small, by 93% of their mean size on average. Only one was in a host with a gap, germanium, where r²SCAN has the right sign but over twice the size. No saddle's anisotropy was checked. A migration volume can depend on the supercell's size, mostly in oxides and Ge. In r²SCAN a larger supercell changed 13 of 77 migration volumes by over 10% and 0.5 Å³, with a median of 19% among those. Ten of them were among the 32 in oxides, and two among the five in Ge.", "definitions": "Strain and stress are positive in tension. The conventional cell's a lies along x and its b in the plane of x and y, and tensors are listed as xx, yy, zz, yz, xz and xy. The elastic dipole is minus the formation energy's slope in the strain, with the atoms' chemical potentials fixed. The relaxation volume is that energy's slope in the pressure, where 1 Å³ is 6.24 meV/GPa. It's the crystal's change of volume at a fixed number of sites. An atom's listed neighbours are only its nearest, and may leave out bonds that are over about a tenth longer. A charged defect's values depend on where its electrons go, and have the Fermi level tied to the valence band's top unless they name the conduction band. Where a strain splits either edge, dipoles and slopes take its mean. The barrier is the saddle's energy over the lowest form's, which needn't lie beside it, and leaves out the defect's formation. The migration dipole is the saddle's less the mean over the lowest form's orientations, and a positive migration volume means that pressure raises the barrier. Under biaxial strain the crystal is a film on the named plane with a free face, and under uniaxial stress a bar along the named direction with free sides, both by linear elasticity. Slopes are for the printed orientation under each equivalent plane or direction. The series takes at each sign the one that lowers the energy most, as if the defect could turn, and does so for the form and the saddle separately, so it gives the easiest copy of this hop, which needn't be enough for long-range travel. The barrier's slopes hold only while a strain splits the lowest form's orientations by less than kT.", "notes": ["In its lowest form the added Br has taken a site of C, and the lattice nearby has made room for the C that it ousted.", "In the search its energy depended noticeably on the supercell's size.", "This charge needn't be the stable one at a given Fermi level.", "The series changes the barrier by more than the margin at which the search met another saddle on this path and another path's top. No such rival was strained, so at the larger strains this needn't be the barrier to travel."], "host_crystal": {"space_group": "Fd-3m", "a_b_c_Å": {"r²SCAN": [3.56, 3.56, 3.56], "HSE06": [3.545, 3.545, 3.545], "PBEsol": [3.554, 3.554, 3.554]}, "volume_per_atom_Å3": {"r²SCAN": 5.64, "HSE06": 5.57, "PBEsol": 5.61}, "bulk_modulus_GPa": {"r²SCAN": 451, "HSE06": 471, "PBEsol": 451}, "elastic_constants_in_r²SCAN_GPa": {"C11": 1113, "C12": 120, "C44": 588}, "band_gap_eV": {"r²SCAN": 4.36, "HSE06": 5.33, "PBEsol": 4.03}, "gap_under_pressure_meV_per_GPa": {"r²SCAN": 5.1, "HSE06": 5.3, "PBEsol": 5.0}}, "lowest_form": {"charge": -1, "net_spin_μB": 0, "structure_in_r²SCAN": {"point_group_within_0.04_Å": "m", "in_words": "One Br has 5 C at 1.95 to 2.00 Å and 1 C at 2.34 Å, and lies 0.41 Å from a site of C, which in the perfect crystal has 4 neighbours at a mean 1.54 Å. One C lies between the sites, with 3 C at 1.28 to 1.38 Å. One C has 3 C at 1.34 to 1.47 Å, and lies 0.51 Å from a site of C, which in the perfect crystal has 4 neighbours at a mean 1.54 Å. A site of C, which in the perfect crystal has 4 neighbours at a mean 1.54 Å, is empty, with 1 Br at 1.13 Å and 3 C at 1.62 to 1.73 Å from its middle. In all, the count of empty sites is 1, and that of guests and atoms off their own sites 5. The host's other largest moves are C by 0.34 Å, C by 0.34 Å and C by 0.32 Å.", "nearest_atoms_Å": ["Br -1.18 -0.56 -0.56", "C 0.67 0.92 0.01", "C 0.17 0.77 -1.22", "C 0.67 0.01 0.92", "C 0.17 -1.22 0.77", "C 1.46 2.02 0.32", "C 1.46 0.32 2.02", "C -0.57 1.86 -1.82", "C 1.27 0.01 -1.85", "C -1.52 1.07 1.07", "C -0.39 -1.83 -1.83", "C -2.42 0.22 -1.86", "C -2.42 -1.86 0.22", "C 2.37 1.14 1.14"]}, "Bader_charges_and_volumes_in_r²SCAN": "Br +0.84 e and 10.3 Å³; C -0.02 e and 5.0 Å³; C -0.17 e and 5.5 Å³", "elastic_dipole_eV": {"r²SCAN": [64.8, 76.8, 76.8, 19.5, 11.3, 11.3], "HSE06": [64.8, 77.1, 77.1, 19.4, 12.0, 12.0], "PBEsol": [62.9, 74.6, 74.6, 17.3, 11.2, 11.2]}, "relaxation_volume_Å3": {"r²SCAN": 25.9, "HSE06": 24.9, "PBEsol": 25.1}, "relaxation_volume_with_the_Fermi_level_at_the_conduction_band_Å3": {"r²SCAN": 25.0, "HSE06": 24.0, "PBEsol": 24.3}}, "saddle": {"charge": -1, "net_spin_μB": 0, "structure_in_r²SCAN": {"point_group_within_0.04_Å": "m", "in_words": "One Br has 4 C at 1.68 to 1.85 Å, and lies 0.47 Å from a site of C, which in the perfect crystal has 4 neighbours at a mean 1.54 Å. One C has 2 C at 1.32 to 1.38 Å and 1 Br at 1.68 Å, and lies 0.66 Å from a site of C, which in the perfect crystal has 4 neighbours at a mean 1.54 Å. One C has 3 C at 1.32 to 1.43 Å, and lies 0.68 Å from a site of C, which in the perfect crystal has 4 neighbours at a mean 1.54 Å. The host's other largest moves are C by 0.47 Å, C by 0.47 Å and C by 0.37 Å.", "nearest_atoms_Å": ["C 0.44 0.44 -0.21", "C 0.21 0.21 1.07", "Br -0.65 -0.65 -0.86", "C 1.35 1.35 -0.67", "C 1.30 -0.56 1.57", "C -0.56 1.30 1.57", "C -1.67 0.68 -1.58", "C 0.68 -1.67 -1.58", "C -1.26 -1.26 0.77"]}, "Bader_charges_and_volumes_in_r²SCAN": "Br +0.85 e and 9.5 Å³; C -0.42 e and 6.0 Å³; C -0.08 e and 5.3 Å³", "elastic_dipole_eV": {"r²SCAN": [53.3, 53.3, 98.7, -4.0, -4.0, -20.3], "HSE06": [55.2, 55.2, 94.0, -4.0, -4.0, -22.9], "PBEsol": [51.8, 51.8, 94.5, -4.0, -4.0, -19.5]}, "relaxation_volume_Å3": {"r²SCAN": 24.3, "HSE06": 23.2, "PBEsol": 23.5}, "relaxation_volume_with_the_Fermi_level_at_the_conduction_band_Å3": {"r²SCAN": 23.5, "HSE06": 22.3, "PBEsol": 22.7}}, "hop": {"largest_moves_between_its_ends": "C by (0.7, 0.6, 0.3) Å", "barrier_eV": {"r²SCAN": 5.94, "HSE06": 5.73, "PBEsol": 5.53}, "migration_dipole_eV": {"r²SCAN": [-19.4, -19.4, 25.9, -4.0, -4.0, -20.3], "HSE06": [-17.8, -17.8, 20.9, -4.0, -4.0, -22.9], "PBEsol": [-18.9, -18.9, 23.8, -4.0, -4.0, -19.5]}, "migration_volume_Å3": {"r²SCAN": -1.5, "HSE06": -1.7, "PBEsol": -1.7}, "slopes_of_the_barrier": {"meV_per_%_of_biaxial_strain": {"(0 0 1)": {"r²SCAN": 445, "HSE06": 407, "PBEsol": 440}, "(0 1 0), (1 0 0)": {"r²SCAN": -106, "HSE06": -74, "PBEsol": -98}}, "meV_per_%_of_strain_under_uniaxial_stress": {"[1 1 0]": {"r²SCAN": 425, "HSE06": 433, "PBEsol": 415}, "[1 -1 0]": {"r²SCAN": 13, "HSE06": -30, "PBEsol": 20}, "[1 0 -1], [0 1 -1]": {"r²SCAN": -93, "HSE06": -77, "PBEsol": -89}, "[0 1 1], [1 0 1]": {"r²SCAN": -12, "HSE06": 3, "PBEsol": -8}}}, "classical_rates_with_an_assumed_prefactor_of_1e13_per_s": {"at_400_°C": {"log10_of_hops_per_s": {"r²SCAN": -31.5, "HSE06": -29.9, "PBEsol": -28.4}, "factor_at_1_GPa_of_pressure": {"r²SCAN": 1.2, "HSE06": 1.2, "PBEsol": 1.2}, "range_of_the_methods_in_decades": 3.0}, "at_1000_°C": {"log10_of_hops_per_s": {"r²SCAN": -10.5, "HSE06": -9.7, "PBEsol": -8.9}, "factor_at_1_GPa_of_pressure": {"r²SCAN": 1.1, "HSE06": 1.1, "PBEsol": 1.1}, "range_of_the_methods_in_decades": 1.6}}}, "agreement_of_the_methods": "Each of the defect's volumes and slopes has 3 methods. Of the 11 that aren't close to zero, they differ on the sign of 2 (the uniaxial slope for the barrier on [1 -1 0] and the uniaxial slope for the barrier on [0 1 1]), and their range is a median 8% of the largest size.", "series_in_r²SCAN": {"hydrostatic_pressure": {"volume_change_%": [-1.5, 0.0, 1.5], "pressure_GPa": [6.97, 0.0, -6.56], "lowest_form": {"mean_distance_from_Br_to_its_5_nearest_C_Å": [1.965, 1.976, 1.987]}, "saddle": {"mean_distance_from_Br_to_its_4_nearest_C_Å": [1.783, 1.792, 1.801]}, "barrier_eV": [5.871, 5.938, 6.002]}, "biaxial_strain_on_(0 0 1)_unless_another_is_named": {"strain_%": [-2.0, -1.0, 0.0, 1.0, 2.0], "stress_GPa": [-26.07, -12.54, 0.0, 11.62, 22.38], "volume_change_per_unit_strain": 1.78, "lowest_form": {"plane": ["(0 0 1)", "(0 0 1)", null, "(1 0 0)", "(1 0 0)"], "mean_distance_from_Br_to_its_5_nearest_C_Å": [1.949, 1.963, 1.976, 1.989, 2.003]}, "saddle": {"plane": ["(0 0 1)", "(0 0 1)", null, "(0 1 0)", "(0 1 0)"], "mean_distance_from_Br_to_its_4_nearest_C_Å": [1.78, 1.788, 1.792, 1.807, 1.82]}, "barrier_eV": [5.064, 5.519, 5.938, 5.914, 5.855]}, "uniaxial_stress_along_[1 1 0]_unless_another_is_named": {"strain_%": [-1.0, 0.0, 1.0], "stress_GPa": [-12.3, 0.0, 11.54], "volume_change_per_unit_strain": 0.88, "lowest_form": {"direction": ["[0 1 -1]", null, "[0 1 1]"], "mean_distance_from_Br_to_its_5_nearest_C_Å": [1.967, 1.976, 1.98]}, "saddle": {"direction": ["[1 1 0]", null, "[1 0 -1]"], "mean_distance_from_Br_to_its_4_nearest_C_Å": [1.789, 1.792, 1.801]}, "barrier_eV": [5.669, 5.938, 6.07]}}, "run_times": ["r²SCAN relaxation and search for lower states of the perfect supercell, in the DFT code (256 atoms): 114 s on 8 vCPUs (AMD EPYC).", "r²SCAN relaxation and search for lower states, in the DFT code (257 atoms): 177 s on 8 vCPUs (AMD EPYC).", "r²SCAN relaxations and searches for lower states under strain of the perfect supercell, in the DFT code, 8 runs (256 atoms): 117 to 241 s each on 8 vCPUs (AMD EPYC).", "r²SCAN relaxations and searches for lower states under strain, in the DFT code (257 atoms): 2,240 s on 8 vCPUs (Intel Xeon).", "r²SCAN saddle search and search for lower states, in the DFT code (257 atoms): 1,494 s on 8 vCPUs (Intel Xeon).", "r²SCAN saddle searches and searches for lower states under strain, in the DFT code (257 atoms): 2,171 s on 8 vCPUs (Intel Xeon).", "HSE06 relaxation and search for lower states of the perfect supercell, in the DFT code (256 atoms): 571 s on 8 vCPUs (AMD EPYC).", "HSE06 relaxation and search for lower states, in the DFT code (257 atoms): 23 s on one H100.", "HSE06 saddle search and search for lower states, in the DFT code (257 atoms): 73 s on one H100.", "PBEsol relaxation and search for lower states of the perfect supercell, in the DFT code (256 atoms): 39 s on 8 vCPUs (AMD EPYC).", "PBEsol relaxation and search for lower states, in the DFT code (257 atoms): 67 s on 8 vCPUs (AMD EPYC).", "PBEsol saddle search and search for lower states, in the DFT code (257 atoms): 176 s on 8 vCPUs (Intel Xeon)."]}